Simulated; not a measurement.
{"formula": "Rb2K3IrO6", "space_group": "C2/m", "property": "effective masses", "method": {"name": "r²SCAN without spin–orbit coupling or phonons, as the bare bands' conductivity masses, averaged over each edge's carriers at 300 K", "program": "The DFT code and BoltzTraP2 26.3.1"}, "notes": ["A carrier's mass is the harmonic mean over directions.", "The distance to the next band is the least at one k-point, among the states within 0.1 eV of the edge.", "The masses are averaged over magnetic domains.", "Spin–orbit coupling on its heavy atoms can change the masses markedly.", "The moments are held in their order, which a real crystal may have lost at 300 K. Another order, even of nearly the same energy, can halve or double a heavy mass.", "Values are capped at 50 mₑ. A heavier mass is only rough, and the interpolation's noise can make it far too light.", "The remaining notes are on the crystal's structure and ground state.", "The magnetic orders were compared without spin–orbit coupling, which is strong on Ir, and can change which is lowest.", "r²SCAN can choose the wrong magnetic order, or give one to a crystal that really has none."], "caution": "Some of these results are doubtful; see the notes after them.", "values": {"electron_mass_mₑ": 24, "electron_masses_by_direction_mₑ": {"at 3° from c": 14, "along b": 26, "at 3° from the normal to the bc plane": "over 50"}, "electron_density_of_states_mass_mₑ": 15, "effective_density_of_conduction_states_at_300_K_per_cm3": 1.4e+21, "distance_to_the_next_conduction_band_of_its_spin_eV": 0.34, "hole_mass_mₑ": 22, "hole_masses_by_direction_mₑ": {"at 14° from the normal to the ab plane": 16, "along b": 26, "at 14° from a": 28}, "hole_density_of_states_mass_mₑ": 19, "effective_density_of_valence_states_at_300_K_per_cm3": 2.1e+21, "distance_to_the_next_valence_band_of_its_spin_eV": 0.0}, "structure": {"cell": {"a": 6.577, "b": 11.34, "c": 6.16, "beta": 111.33}, "sites": [["Rb", "4g", 0, 0.167, 0], ["K", "2c", 0, 0, 0.5], ["K", "4h", 0, 0.3394, 0.5], ["Ir", "2b", 0, 0.5, 0], ["O", "4i", 0.3254, 0, 0.1875], ["O", "8j", 0.1849, 0.3797, 0.1986]], "relaxed_in": "r²SCAN", "starting_structure": "a calculated one from the Alexandria database"}, "ground_state": {"method": "r²SCAN", "program": "dft", "energy_above_hull_meV_per_atom": 13, "magnetic_order": "antiferromagnetic"}, "notes_on_the_results": {"notes": ["Electrons: 14.1 mₑ at 3° from c, 25.5 along b and 60 at 3° from the normal to the bc plane, with a harmonic mean of 23.7. Their density-of-states mass, with all bands and valleys, is 14.8 mₑ. At the edge's own wavevector, the next band of its spin lies 0.43 eV higher. Among the states within 0.1 eV of the edge, that vertical distance falls to about 0.34 eV.", "The gap of these bands, 0.20 eV, is well under HSE06's, 1.34, but HSE06 can overstate the gaps of such compounds, so either may be the nearer.", "The real crystal may be a metal, without these band edges.", "The magnetic cell is twice as large as the crystal's primitive cell. That folds the bands, so the next band can be the same one, brought from another wavevector.", "A check of the slopes at some points suggests that the interpolation makes the holes about 8% too heavy.", "The remaining notes are on the crystal's structure and ground state.", "In its magnetic order, a distortion strains the crystal by up to 0.3% and shifts atoms by up to 0.05 Å, which is averaged out in the structure that is given.", "Without a U, the gap in r²SCAN of a compound with moments on an open d shell can be several times too narrow."], "on_the_method": {"known_error": "We have no test on magnets or on bands as narrow as its electrons' and holes', whose masses depend strongly on the functional, and whose real carriers often hop as small polarons."}}, "run_times": {"this_property": ["r²SCAN single point with band energies, 5 runs (24 atoms, 108 k-points, spin-polarised): from 36 s (bands at 1 k-point) to 2.2 min (bands at 320 k-points) on 16 vCPUs (Intel Xeon), summing to 7.3 min.", "BoltzTraP2, band interpolation and Boltzmann transport (24 atoms, 8 bands, 341 irreducible k-points): 4 s on 4 vCPUs (AMD EPYC).", "Together these used 2.0 vCPU-hours."]}}